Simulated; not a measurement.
{"formula": "Mg2TiRh3", "space_group": "P4/mmm", "property": "orbital make-up of the electronic states", "method": {"name": "r²SCAN, with Löwdin's projections of the states", "program": "our DFT code", "known_error": "In our tests on 61 crystals, our DFT code and VASP agreed within 0.05 eV on a centre and 1 point on a share nine times in ten, but another choice of orbitals often changes a share by 10 to 60% of itself, and typically moves a centre by 0.1 eV, or by 0.3 for an early metal's d and 0.7 for a metal's p."}, "notes": ["Our DFT code projects the states on free atoms' orbitals, made orthogonal by Löwdin's method, and our own script averages over energy, so counts and shares are approximate.", "A shell's centre is the mean energy of the middle 80% of its filled states, over all its element's atoms, and its marks are the means around their 10% and 90% points. Its count includes its share of the bonds, so a formally empty shell has one too.", "Energies are from the Fermi level, and states are counted down to −12 eV, or −17 for Ti 3d. A shell may have gaps between its marks, so its centre is a mean and needn't be a level. Weight in a distant band can pull a mark far out, and the centre too.", "Densities of states are of both spins, and are converged to about 5%, except beside narrow peaks and in dips. Those at the Fermi level are averaged over about 0.1 eV, so beside a steep edge they take in its tail.", "The rest of the states lies in shells that aren't named, such as most elements' outer s, or in no orbital, as between the atoms. Most metals' empty p shells aren't projected on, so their neighbours' counts and shares take in part of that weight."], "structure": {"cell": {"a": 3.086, "c": 9.266}, "sites": [["Mg", "2g", 0, 0, 0.3377], ["Ti", "1a", 0, 0, 0], ["Rh", "1d", 0.5, 0.5, 0.5], ["Rh", "2h", 0.5, 0.5, 0.1573]], "relaxed_in": "r²SCAN", "starting_structure": "a calculated one from the Open Quantum Materials Database"}, "values": {"filled_shells": {"Ti 3d": {"electrons_per_atom": 2.7, "centre_eV": -2.8, "lower_mark_eV": -4.5, "upper_mark_eV": -0.7}, "Rh 4d": {"electrons_per_atom": 8.6, "centre_eV": -2.49, "lower_mark_eV": -4.2, "upper_mark_eV": -1.0}}, "states_at_the_fermi_level_per_eV_per_atom": 0.33, "mean_states_per_eV_per_atom_in_ranges_from_the_fermi_level": {"−1.5 to 0 eV": 0.84, "−0.3 to 0 eV": 0.38, "0 to 0.3 eV": 0.33, "0 to 1.5 eV": 0.63}, "shares_at_the_fermi_level_percent": {"Rh 4d": 51, "Ti 3d": 18, "the rest": 31}, "states_at_the_fermi_level_per_eV_per_atom_of_its_element": {"Ti 3d": 0.35, "Rh 4d": 0.34}}, "ground_state": {"method": "r²SCAN", "program": "our DFT code", "energy_above_hull_meV_per_atom": 24, "magnetic_order": "none"}, "notes_on_the_results": {"notes": ["Within 1.5 eV of the Fermi level the density of states, per eV and atom and averaged over about 0.1 eV, is highest (1.56) at the lower end of that range. Within 1.5 eV of the Fermi level it is lowest (0.18) at +0.55 eV.", "The remaining notes are on the crystal's structure and ground state.", "The crystal lies 24 meV per atom above another structure of this formula, one from Alexandria in space group Cmmm."]}, "run_times": {"this_property": ["Our DFT code, r²SCAN single point with density of states (6 atoms, 576 k-points, 3,087-point k-mesh for the density of states): 28 s on 4 vCPUs (AMD EPYC)."]}}